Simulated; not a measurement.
{"formula": "KLaTiO4", "space_group": "P4/nmm", "property": "dielectric response", "method": {"name": "r²SCAN perturbation theory, at 0 K", "program": "dft", "known_error": "In our tests against measurements, in r²SCAN, electronic permittivities under 5, in transition metals' compounds, were typically 10% off (4 crystals), and static ones from 20 to 40 were 16% off (20, mostly measured at room temperature)."}, "notes": ["The indices and the reflectance, at normal incidence, hold well below the gap and above the vibrations, and the polarisability is by Clausius and Mossotti's relation. A single permittivity is a mean over directions, and the single index and the reflectance follow from the mean electronic permittivity. The principal indices are listed lowest first, and the birefringence is their spread.", "Tensors have x along a and y in the plane of a and b, and a Born tensor is that of the atom at its site's listed position, with a row for each direction of the field. An element's sites are numbered in the structure's order.", "The listed frequencies are harmonic, at Γ and transverse, with each degenerate set given once. Stability away from Γ wasn't calculated.", "The remaining notes are on the crystal's structure and ground state.", "The gap in r²SCAN is typically 20 to 30% too narrow, by our tests."], "caution": "Some of these results are doubtful; see the notes after them.", "values": {"static_permittivity": 23.8, "electronic_permittivity": 4.17, "ionic_permittivity": 19.7, "refractive_index": 2.04, "principal_refractive_indices": [1.972, 2.078, 2.078], "birefringence": 0.106, "reflectance_below_the_gap": 0.117, "electronic_polarisability_Å3_per_formula_unit": 12.2, "static_permittivity_tensor": [[29.7, 0, 0], [0, 29.7, 0], [0, 0, 12.1]], "electronic_permittivity_tensor": [[4.32, 0, 0], [0, 4.32, 0], [0, 0, 3.89]], "born_charges_e": [{"site": "K", "mean": 1.28, "tensor": [[1.14, 0, 0], [0, 1.14, 0], [0, 0, 1.57]]}, {"site": "La", "mean": 3.7, "tensor": [[3.79, 0, 0], [0, 3.79, 0], [0, 0, 3.54]]}, {"site": "Ti", "mean": 4.96, "tensor": [[5.53, 0, 0], [0, 5.53, 0], [0, 0, 3.83]]}, {"site": "O1", "mean": -2.47, "tensor": [[-2.45, 0, 0], [0, -2.45, 0], [0, 0, -2.51]]}, {"site": "O2", "mean": -2.02, "tensor": [[-1.29, 0, 0], [0, -1.29, 0], [0, 0, -3.46]]}, {"site": "O3", "mean": -2.73, "tensor": [[-2.16, 0, 0], [0, -4.56, 0], [0, 0, -1.48]]}], "infrared_active_frequencies_cm-1": [100, 118, 145, 194, 205, 285, 307, 451, 518, 547, 815], "permittivity_that_each_adds": [0.65, 1.35, 9.7, 0.49, 0.34, 0.52, 5.05, 0.68, 0.05, 0.66, 0.18], "other_optical_frequencies_cm-1": [61, 108, 129, 162, 174, 225, 241, 290, 306, 307, 310, 397, 507, 547, 880], "highest_polar_longitudinal_frequency_cm-1": 887}, "structure": {"origin_choice": 2, "cell": {"a": 3.834, "c": 13.51}, "sites": [["K", "2c", 0.25, 0.25, 0.0928], ["La", "2c", 0.25, 0.25, 0.3947], ["Ti", "2c", 0.25, 0.25, 0.7592], ["O", "2c", 0.25, 0.25, 0.5688], ["O", "2c", 0.25, 0.25, 0.888], ["O", "4f", 0.75, 0.25, 0.2718]], "relaxed_in": "r²SCAN", "starting_structure": "a measured one from the Crystallography Open Database"}, "ground_state": {"method": "r²SCAN", "program": "dft", "energy_above_hull_meV_per_atom": 0, "magnetic_order": "none"}, "notes_on_the_results": {"notes": ["The k-mesh may be coarse for the vibrations. It wasn't refined further, since a small error in their forces would change the static permittivity by under 4%.", "Of the 19.7 that the ions add to the mean permittivity, 9.70 comes from the vibration at 145 cm⁻¹ (kinetic energy 73% O and 21% K) and 5.05 from that at 307 cm⁻¹ (66% O and 33% Ti). The lowest vibration that adds 0.1 or more is at 100 cm⁻¹ (45% K, 40% La and 11% O), and adds 0.65. The polar vibrations' mean frequency, weighted by what each adds and taken over inverse squares, is 167 cm⁻¹.", "The lowest optical vibration's kinetic energy is 59% La, 15% Ti, 15% O and 11% K, and the highest one's 73% O and 27% Ti.", "The structure's symmetry forbids piezoelectricity."]}, "run_times": {"this_property": ["r²SCAN DFPT Γ-point phonons, permittivity and Born charges with their ground state (14 atoms, 50 k-points, further k-points of its own for the field's response): 21 s on 16 vCPUs (AMD EPYC)."]}}